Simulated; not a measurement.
{"formula": "Li3Nd3W2O12", "space_group": "Ia-3d", "property": "band gap under pressure", "method": {"name": "r²SCAN, from cells of slightly less and more volume with the shape and atoms relaxed, at 0 K", "program": "our DFT code", "known_error": "In our tests of r²SCAN on nine mostly stiff crystals without moments, the gap's dE/d ln V was on average 1.0 eV from the measured one and its dE/dP 7 meV per GPa, though a soft crystal's error per GPa can be many times that; none of those tests used our PAW files with 4f in the core."}, "notes": ["With 4f held in the core, the band edges are those of the other electrons, and the real crystal may have a 4f level between them.", "The slopes leave out spin–orbit coupling, which can change them.", "The remaining notes are on the crystal's structure and ground state.", "Nd is calculated as trivalent, with its 4f electrons held in the core, so their moment and levels are left out. Its PAW file is pslibrary's, regenerated with an added f projector that was set by agreement with VASP.", "The gap in r²SCAN is usually too narrow, but the 4f levels that are left out, above all Pr's and Tb's, can really lie inside a wide gap, and make the real one narrower still.", "The ground state's values with spin–orbit coupling are our DFT code's without it, plus the changes that VASP finds in r²SCAN, since our DFT code can't add it with our PAW files that hold 4f electrons in the core."], "structure": {"cell": {"a": 12.488}, "sites": [["Li", "24d", 0.375, 0, 0.25], ["Nd", "24c", 0.125, 0, 0.25], ["W", "16a", 0, 0, 0], ["O", "96h", 0.0289, 0.0513, 0.6427]], "relaxed_in": "r²SCAN", "starting_structure": "a calculated one from the Materials Project"}, "values": {"gap_slope_with_pressure_meV_per_GPa": 19.3, "gap_slope_with_log_volume_eV": -2.61, "least_direct_gap_slope_with_log_volume_eV": -2.81, "hydrostatic_bulk_modulus_GPa": 135}, "ground_state": {"method": "r²SCAN", "program": "our DFT code", "energy_above_hull_meV_per_atom": 0, "band_gap_eV": 3.74, "band_gap_with_spin_orbit_eV": 3.68, "magnetic_order_without_4f_moments": "none"}, "notes_on_the_results": {"notes": ["With 2% less and more volume (steps of 0.02 in ln V), and the shape and atoms relaxed, the pressure changes by +2.82 and −2.59 GPa, which is a bulk modulus of 135 GPa.", "The r²SCAN gap changes by +52 meV when squeezed and by −52 meV when stretched, so dE/d ln V is −2.61 eV and dE/dP is 19.3 meV per GPa.", "The least direct gap changes by +56 meV when squeezed and by −56 meV when stretched, so its dE/d ln V is −2.81 eV and its dE/dP is 20.8 meV per GPa."]}, "run_times": {"this_property": ["Our DFT code, r²SCAN relaxation in a fixed cell, 3 runs (80 atoms, 4×4×4 k-mesh): from 18 s (1 step) to 93 s (3 steps) on 16 vCPUs, summing to 3.0 min.", "Our DFT code, r²SCAN single point with band energies, 6 runs (80 atoms, 3×3×3 k-mesh, bands at 16 k-points): 21 to 62 s each on 16 vCPUs, summing to 4.3 min.", "Together these used 1.9 vCPU-hours."]}}